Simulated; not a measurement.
{"formula": "CaAgAu2Al2", "space_group": "P-3m1", "property": "optical response and colour of a metal", "method": {"name": "r²SCAN", "program": "dft", "known_error": "In our tests on 21 metals, its reflectance near 633 nm missed the measured one by 4 percentage points in the median, but by 19 to 28 in copper, TiN and AuAl₂, and in an earlier test by 38 in VN."}, "notes": ["The spectrum is that of independent particles, without local fields or spin–orbit coupling. The free electrons' damping isn't calculated, but taken as 0.1 eV. The transitions between bands are smeared by 0.1 eV, and their lifetimes, which would smooth peaks and dips, are left out.", "A reflectance is a flat surface's at normal incidence, and the colour is that of its mirror reflection in daylight. They and ε are means over polarisations. The film is free-standing and has that mean ε, and the sunlight is AM1.5G. The sphere is far smaller than the wavelength, and a value for a range is a mean over photon energy. The dip is the lowest clear local minimum from 390 to 750 nm, and its place is only rough.", "r²SCAN puts the filled d bands of Au too high, so any transitions from them begin too low, in a true metal by some tenths of an eV.", "The lowest plasmon is taken as the first energy at which ε₁ rises through zero with an ε₂ under 2, or under 5 if that zero is sharp. The strongest peak of energy loss can lie far higher."], "structure": {"cell": {"a": 4.42, "c": 6.991}, "sites": [["Ca", "1a", 0, 0, 0], ["Ag", "1b", 0, 0, 0.5], ["Au", "2d", "1/3", "2/3", 0.2824], ["Al", "2d", "1/3", "2/3", 0.6748]], "relaxed_in": "r²SCAN", "starting_structure": "a calculated one from the Alexandria database"}, "values": {"unscreened_plasma_energy_of_free_electrons_eV": 6.07, "least_unscreened_plasma_energy_over_polarisations_eV": 4.16, "polarisation_of_plasmon_and_onset": "across c", "lowest_plasmon_eV": 7.89, "interband_onset_eV": null, "reflectance_percent": {"450 nm": 53, "550 nm": 64, "633 nm": 66, "650 nm": 66}, "permittivity_at_633_nm": {"ε1": -5.7, "ε2": 14}, "dip_in_reflectance": {"wavelength_nm": 400, "reflectance_percent": 49}, "interband_ε2": {"0.5 eV": 61, "0.75 eV": 46, "1 eV": 27, "1.25 eV": 20, "1.5 eV": 14, "2 eV": 13, "3 eV": 8.9, "5 eV": 4.7}, "plasmonic_quality_−ε1/ε2_at_633_nm": 0.42, "colour_CIELAB": {"L*": 84, "a*": -1, "b*": 10, "C*": 10}, "sunlight_absorbed_by_an_opaque_piece_percent": 31, "daylight_through_a_10_nm_film_percent": 31, "width_of_hyperbolic_range_eV": 0.0, "absorption_of_a_small_sphere_in_water_um2_per_um3": {"400 to 700 nm": 23, "700 to 1350 nm": 4.1}, "mean_interband_ε2_from_800_to_2500_nm": 33}, "ground_state": {"method": "r²SCAN", "program": "dft", "energy_above_hull_meV_per_atom": 30, "magnetic_order": "none"}, "notes_on_the_results": {"notes": ["The free electrons' plasma energy is 6.07 eV (6.8 across c and 4.2 along c). The plasmon is given for light polarised across c, where the crystal conducts best. With the transitions between bands, the lowest plasmon lies at 7.89 eV, where that polarisation's ε₁ rises through zero and ε₂, with the free electrons' part, is 1.8. By axis, the lowest plasmons are: 7.89 eV across c and none under 8 eV (a zero at 0.87 eV is too damped) along c.", "Up to 8 eV, the mean ε₂ of the transitions between bands has a local peak of 13 at 2.1 eV. For light polarised across c, the ε₂ of the transitions between bands is already over 1 at 0.3 eV, the lowest energy that is looked at, so no onset is given. A clear window, in which it stays under 1 just above the plasmon, is looked for only where the plasmon lies under 5 eV.", "At 633 nm, by axis, ε is −13 + 9.4i across c and 8.3 + 22i along c. Depending on the polarisation, it reflects 74% across c and 51% along c, a contrast of 23 points.", "The absorption of a small sphere of it in water has no strong, clear peak between 0.5 and 5 eV, but rises to 89 μm² per μm³ by 5 eV. The sphere's plasmon needs ε₁ near −3.5 and a small ε₂.", "From 1.61 eV to 2.27 eV, ε₁ is negative for one polarisation and positive for another, and that is the widest of several such stretches. But to count as hyperbolic it has to be larger in size than ε₂ in both, and no such range is 0.05 eV wide. Within that stretch it comes nearest at 1.80 eV, where ε is −16 + 8.7i across c and 9.4 + 15i along c."]}, "run_times": {"this_property": ["r²SCAN single point with independent-particle optics (6 atoms, 700 k-points, 78 bands, k·p interpolation between the k-points): 43 s on 4 vCPUs (AMD EPYC)."]}}